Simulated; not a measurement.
{"formula": "YAuSnTe3", "space_group": "Cmcm", "property": "electric field gradients and quadrupole couplings", "method": {"name": "r²SCAN+rVV10", "program": "dft", "known_error": "These runs use's own PAW data, which differ from the ground state's."}, "notes": ["The gradients are for atoms at rest. Vzz is the tensor's principal value of largest size. A coupling is the size of eQVzz/h, for the isotope's tabulated quadrupole moment Q (Stone, IAEA, INDC(NDS)-0833, 2021). A site's number counts its element's sites in the structure's order.", "Spin–orbit coupling is left out, which can move the gradients at and beside Au, Sn and Te. In our tests it moved some heavy elements' by next to nothing, and Bi's in Bi₂Se₃ by over half."], "caution": "Some of these results are doubtful; see the notes after them.", "values": {"sites": {"Y": {"Vzz_1e21_V_per_m2": -3.42, "asymmetry": 0.47}, "Au": {"Vzz_1e21_V_per_m2": 4.8, "asymmetry": 0.43, "Vzz_axis": "along a", "isotope": "197Au", "quadrupole_coupling_size_MHz": 63.5, "highest_NQR_line_MHz": 32.7}, "Sn": {"Vzz_1e21_V_per_m2": 4.76, "asymmetry": 0.36}, "Te1": {"Vzz_1e21_V_per_m2": -28.3, "asymmetry": 0.07}, "Te2": {"Vzz_1e21_V_per_m2": 18.5, "asymmetry": 0.08}}}, "structure": {"cell": {"a": 4.255, "b": 14.623, "c": 11.077}, "sites": [["Y", "4a", 0, 0, 0], ["Au", "4c", 0, 0.4718, 0.25], ["Sn", "4c", 0, 0.7773, 0.25], ["Te", "4c", 0, 0.0961, 0.25], ["Te", "8f", 0, 0.3517, 0.0569]], "relaxed_in": "r²SCAN+rVV10", "starting_structure": "a calculated one from the Open Quantum Materials Database"}, "ground_state": {"method": "r²SCAN+rVV10", "program": "dft", "energy_above_hull_meV_per_atom": 67, "magnetic_order": "none"}, "notes_on_the_results": {"notes": ["By Löwdin's projections in the DFT code, Au's d orbitals hold 9.73 electrons, and dxy + dx²−y² − (dxz + dyz)/2 − dz² is −0.01, with z along the axis of Vzz. These counts move charge from anions to cations, so they compare only between sites with like neighbours, and to about 0.03 electron. A positive imbalance makes Vzz more positive, but uneven p orbitals, which aren't counted, often outweigh it.", "The gradient at Au is less sure than the known error says. Those of linear gold(I) were 11 to 38% too small, and those of square-planar gold(III) up to 1.9 mm/s off, most of all where the measured one is near zero.", "At Y, Sn, Te1 and Te2, a coarser mesh of k-points may change the gradient by up to a quarter, or by 0.04 × 10²¹ V/m² where it is small.", "The remaining notes are on the crystal's structure and ground state.", "The ground state's bands, in r²SCAN+rVV10, touch or overlap only slightly, and that functional can close a real gap."]}, "run_times": {"this_property": ["r²SCAN+rVV10 single point with electric field gradients (12 atoms, 600 k-points): 85 s on 4 vCPUs (Intel Xeon).", "r²SCAN+rVV10 single point with electric field gradients on a coarser k-mesh as a check (12 atoms, 288 k-points): 76 s on 4 vCPUs (Intel Xeon).", "r²SCAN+rVV10 single point (12 atoms, 288 k-points): 22 s on 16 vCPUs (AMD EPYC).", "Together these used 17 vCPU-minutes."]}}